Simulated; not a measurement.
{"formula": "CuIn0.733Rh0.267O2", "space_group": "R-3m", "property": "random alloy", "of": {"alloy": "CuIn1-xRhxO2", "x": 0.267}, "method": {"name": "r²SCAN on a special quasirandom cell of 120 atoms, at 0 K and without the entropy of mixing; the gap is HSE06's without spin–orbit coupling, self-consistent on one k-point, plus what a dense mesh adds in the end members, and with degenerate band edges averaged", "program": "The DFT code, and icet 4.0 for the arrangement", "known_error": "In our tests on 13 compounds of Ru, Rh or Os without moments, to which it gave under 2.3 eV, HSE06's gap was always wider than the measured one, by 0.35 eV on average; in 15 alloys, mostly of tetrahedral semiconductors, its bowing was 0.2 eV off on average."}, "notes": ["The distances are means over each shared site's 6 nearest atoms.", "r²SCAN binds monovalent Cu in oxides too weakly against divalent Cu and the metal, by about 0.1 eV for each Cu atom in our test against measurement. So it makes Cu₂O unstable against CuO and Cu, though the real one is stable.", "Coordinates of k are in the reciprocal axes of the conventional cell."], "values": {"band_gap_eV": 2.08, "band_gap_with_spin_orbit_eV": 2.07, "gap_type": "indirect", "valence_top_at": "near k = (0.28, 0.37, 0.87)", "conduction_bottom_at": "Γ", "least_direct_gap_at_the_points_calculated_eV": 2.82, "bowing_at_this_x_eV": 0.89, "end_members_gaps_in_this_structure_eV": {"CuInO2": 1.69, "CuRhO2": 2.25}, "mixing_energy_meV_per_atom": 2.9, "interaction_parameter_eV_per_shared_site": 0.06, "formation_energy_eV_per_atom": -1.185, "density_g_per_cm3": 6.56, "volume_Å3_per_atom": 13.12, "volume_above_vegards_law_percent": 0.0, "mean_nearest_neighbour_distances_Å": {"In–O": 2.18, "Rh–O": 2.07}}, "structure": {"cell": {"a": 3.25, "c": 17.21}, "sites": [["Cu", "3a", 0, 0, 0], [{"In": 0.733, "Rh": 0.267}, "3b", 0, 0, 0.5], ["O", "6c", 0, 0, 0.1061]], "relaxed_in": "r²SCAN", "starting_structure": "one between the relaxed CuInO2 and CuRhO2, both begun in the structure of CuInO2, which is a measured one from the Crystallography Open Database"}, "ground_state": {"method": "r²SCAN", "program": "dft", "energy_above_hull_meV_per_atom": 18}, "notes_on_the_results": {"notes": ["The bowing is of the gap from near k = (0.28, 0.37, 0.87) to Γ, which is 1.69 eV in CuInO2 and 3.79 in CuRhO2.", "Among measured and predicted phases the hull is of In2O3 (Ia-3), CuRhO2 (R-3m), CuO (C2/c) and Cu, and lies 15 meV per atom below the end members in this structure, from which the mixing energy is taken.", "The structure is the supercell's average, in CuInO2's symmetry, and the atoms lie up to 0.23 Å from its sites. A learned potential took the relaxation's first steps, and DFT finished it.", "The formation energy is relative to fcc Cu, tetragonal In, fcc Rh and O₂ molecules."]}, "run_times": {"this_property": ["r²SCAN single point, 4 runs: from 3 s (4 atoms, 256 k-points, light settings) to 5 s (8 atoms, 128 k-points, spin-polarised, light settings) on 4 vCPUs, summing to 16 s.", "r²SCAN relaxation (4 atoms, 432 k-points, 5 steps): 4 s on 4 vCPUs (AMD EPYC 9R45).", "r²SCAN single point with band energies, 2 runs (4 atoms, 500 k-points): 6 s (bands at 27 k-points) and 9 s (bands at 214 k-points) on 4 vCPUs (Intel Xeon).", "The learned potential PET-MAD, first guess at the structure, which DFT may not use (4 atoms): 11 s on 4 vCPUs (Intel Xeon).", "r²SCAN single point, 8 runs: from 4 s (4 atoms, 200 k-points, light settings) to 9 s (4 atoms, 240 k-points) on 4 vCPUs (AMD EPYC), summing to 53 s.", "r²SCAN relaxation, 3 runs (4 atoms): from 5 s (256 k-points, 2 steps) to 7 s (196 k-points, 6 steps) on 4 vCPUs (AMD EPYC), summing to 18 s.", "r²SCAN relaxation (120 atoms, 2×2×2 k-mesh, 4 steps): 96 s on 16 vCPUs (AMD EPYC).", "r²SCAN single point with band energies, 5 runs (4 atoms): from 5 s (256 k-points, bands at 24 k-points) to 7 s (256 k-points, bands at 152 k-points) on 4 vCPUs (AMD EPYC), summing to 29 s.", "r²SCAN single point with band energies (120 atoms, 1 k-point, bands at 10 k-points): 55 s on 16 vCPUs (AMD EPYC).", "The learned potential PET-MAD, relaxations of the shaken end members, with the choice of their supercell (120 atoms): 42 s on 4 vCPUs (Intel Xeon).", "HSE06 single point with band energies, 4 runs (4 atoms, bands at 5 k-points): from 9 s (30 k-points) to 14 s (432 k-points) on 16 vCPUs (AMD EPYC), summing to 45 s.", "icet and the learned potential PET-MAD, search for a special quasirandom structure, and its relaxation to start DFT from (120 atoms): 53 s on 4 vCPUs (Intel Xeon).", "r²SCAN+SOC single point with band energies, 2 runs (4 atoms, 30 k-points, bands at 5 k-points): 8 to 9 s each on 4 vCPUs (AMD EPYC).", "HSE06 single point with unfolded bands (120 atoms, 1 k-point, bands at 3 k-points): 30 min on 32 vCPUs (AMD EPYC).", "Together these used 17 vCPU-hours.", "Its runs, timed or not, include those on its pure end members."]}}